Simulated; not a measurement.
{"material": "amorphous Y₂O₃ on Ga₂AsP", "family": "amorphous insulators on silicon, germanium and other cubic channels", "design": {"channel": "Ga2AsP", "host": "Y", "guest": null, "share": 0.4, "nitrogen": 0}, "what": "one periodic stack of amorphous Y₂O₃ and Ga₂AsP(001), with two interfaces", "formula": "Ga48Y48As20O84P20", "method": "A stack is periodic, with two abrupt interfaces on Ga₂AsP(001), and has no native oxide, interlayer, hydrogen or fixed charge. Both of the channel's faces end in Ga. The insulator has just enough extra anions to take the electrons of the faces' cut bonds. The channel is an unstrained, ordered cell of eight atoms, and not a random alloy. The insulator was melted and quenched between the faces by the learned potential PET-MAD, with every mass set to 25 u, under restraints that keep the channel whole, its back bonds free of anions, the anions apart and the film unpolarised. Then r²SCAN relaxed it for up to about eight steps at one k-point, with the channel's inner planes held, and lined up the two sides by the potentials at their atoms. The insulator's edges are medians over 6 cells of the glass alone, which PET-MAD quenched and r²SCAN relaxed. They are from PBE0 with 1/ε∞ of exact exchange, in one snapshot of PET-MAD's zero-point and 300 K vibrations. The channel's edges are HSE06's at r²SCAN's lattice, with the valence edge raised as spin–orbit coupling raises r²SCAN's. The code is our DFT code, but for the channel's lattice and spin–orbit shift and the glass's ε∞, which are VASP's.", "check_against_measurements": {"summary": "This method failed its check, against internal photoemission from one group on 12 channels and photoemission from seven groups on silicon. Between channels, a change in the insulator's conduction edge over the channel's valence edge was 0.68 eV off (root mean square), where 0.5 was allowed and predicting no change gives 0.70. A change of insulator was 0.69 eV off for electrons, against 0.64, and 0.87 for holes, against 0.92. Without silica, both were about twice as far off as predicting no change. Against internal photoemission, the conduction edges of insulators other than silica lay 0.5 eV too low on silicon, on average, and 0.5 eV too high on germanium. Barriers for holes were 0.7 eV too high on average, and Al₂O₃'s and HfO₂'s on silicon 0.9 to 2.3 eV too high. Nine of the alloy channels weren't compared, SiGe among them. The channel's gap, which the barrier for electrons subtracts, is unchecked, as are the density, the permittivity and the bonds.", "properties": {}}, "caveats": ["The potential feels no long-range field, and it sets where the ions near the interface end up, and so the interface's dipole. Melting eight pairs again in r²SCAN moved their mean barriers by up to 0.7 eV, and the standard errors leave that out.", "A stack has a gap if r²SCAN gives it over 0.3 eV at its one k-point. The others are averaged in, and the mean is unsound if they are the majority.", "By our own rule, a cell is partly crystallised if its cations' strongest Bragg peak is over half a perfect crystal's. Glassy ones have 0.15 to 0.4 of it, and some lie between.", "The hybrid's gaps of these glasses can miss those of real films by about 2 eV either way. Silica's is 9.9 eV against a measured 8.9 (Afanas'ev and Stesmans, 2000)."], "this_stack": {"electron_barrier_ev": 1.387, "hole_barrier_ev": 2.261, "r2scan_gap_at_one_k_point_ev": 1.775}, "mean_of_all_stacks": {"electron_barrier_ev": 1.359, "hole_barrier_ev": 2.289, "percent_with_a_gap": 100.0}, "partly_crystallised": false, "strongest_bragg_peak_of_the_cations": 0.342, "mean_atom_of_the_channel_faces": {"bonds_to_insulator_anions": 1.938, "bonds_to_insulator_cations": 0.0, "bonds_along_the_face": 0.0, "share_with_under_four_bonds": 0.125}, "largest_force_left_ev_angstrom": 0.119, "quench_ps": 13.8, "structure_from_learned_potential": {"lattice_angstrom": [[11.115, 0.0, 0.0], [0.0, 11.115, 0.0], [0.0, 0.0, 32.834]], "sites_fractional": [["Ga", 0.046, 0.0038, 0.433], ["Ga", 0.2504, 0.2505, 0.4201], ["Ga", 0.0073, 0.5098, 0.4192], ["Ga", 0.2314, 0.7282, 0.4199], ["Ga", 0.5011, 0.0015, 0.4117], ["Ga", 0.7964, 0.2787, 0.4296], ["Ga", 0.4695, 0.4523, 0.4323], ["Ga", 0.7858, 0.809, 0.4271], ["P", 0.1268, 0.3778, 0.3802], ["As", 0.3747, 0.1313, 0.3744], ["P", 0.1299, 0.8754, 0.3806], ["As", 0.3797, 0.6084, 0.3846], ["P", 0.6304, 0.3705, 0.3873], ["As", 0.8979, 0.1284, 0.3872], ["P", 0.6351, 0.8754, 0.3812], ["As", 0.8695, 0.6393, 0.3816], ["Ga", 0.0056, 0.2514, 0.3391], ["Ga", 0.2437, 0.9981, 0.3369], ["Ga", 0.0055, 0.7527, 0.3384], ["Ga", 0.2482, 0.5019, 0.3384], ["Ga", 0.515, 0.2562, 0.338], ["Ga", 0.7573, 0.0117, 0.3406], ["Ga", 0.5031, 0.7426, 0.3403], ["Ga", 0.7429, 0.5024, 0.3408], ["P", 0.125, 0.125, 0.2962], ["As", 0.375, 0.375, 0.2962], ["P", 0.125, 0.625, 0.2962], ["As", 0.375, 0.875, 0.2962], ["P", 0.625, 0.125, 0.2962], ["As", 0.875, 0.375, 0.2962], ["P", 0.625, 0.625, 0.2962], ["As", 0.875, 0.875, 0.2962], ["Ga", 0.0044, 0.0, 0.2539], ["Ga", 0.2456, 0.25, 0.2539], ["Ga", 0.0044, 0.5, 0.2539], ["Ga", 0.2456, 0.75, 0.2539], ["Ga", 0.5044, 0.0, 0.2539], ["Ga", 0.7456, 0.25, 0.2539], ["Ga", 0.5044, 0.5, 0.2539], ["Ga", 0.7456, 0.75, 0.2539], ["P", 0.125, 0.375, 0.2116], ["As", 0.375, 0.125, 0.2116], ["P", 0.125, 0.875, 0.2116], ["As", 0.375, 0.625, 0.2116], ["P", 0.625, 0.375, 0.2116], ["As", 0.875, 0.125, 0.2116], ["P", 0.625, 0.875, 0.2116], ["As", 0.875, 0.625, 0.2116], ["Ga", 0.0044, 0.25, 0.1693], ["Ga", 0.2456, 0.0, 0.1693], ["Ga", 0.0044, 0.75, 0.1693], ["Ga", 0.2456, 0.5, 0.1693], ["Ga", 0.5044, 0.25, 0.1693], ["Ga", 0.7456, 0.0, 0.1693], ["Ga", 0.5044, 0.75, 0.1693], ["Ga", 0.7456, 0.5, 0.1693], ["P", 0.125, 0.125, 0.1269], ["As", 0.375, 0.375, 0.1269], ["P", 0.125, 0.625, 0.1269], ["As", 0.375, 0.875, 0.1269], ["P", 0.625, 0.125, 0.1269], ["As", 0.875, 0.375, 0.1269], ["P", 0.625, 0.625, 0.1269], ["As", 0.875, 0.875, 0.1269], ["Ga", 0.0022, 0.0036, 0.0873], ["Ga", 0.2479, 0.249, 0.0833], ["Ga", 0.0049, 0.504, 0.0823], ["Ga", 0.2444, 0.751, 0.0846], ["Ga", 0.4997, 0.0075, 0.0851], ["Ga", 0.7374, 0.2563, 0.0851], ["Ga", 0.5081, 0.4966, 0.0828], ["Ga", 0.7501, 0.7443, 0.0834], ["P", 0.1237, 0.3689, 0.0385], ["As", 0.3836, 0.1355, 0.0378], ["P", 0.1221, 0.8864, 0.0453], ["As", 0.3883, 0.6376, 0.0419], ["P", 0.6272, 0.3696, 0.0355], ["As", 0.8706, 0.1296, 0.0477], ["P", 0.6277, 0.8831, 0.046], ["As", 0.885, 0.6334, 0.036], ["Ga", 0.9685, 0.2563, 1.0], ["Ga", 0.2495, 0.0005, 0.003], ["Ga", 0.994, 0.802, 0.9966], ["Ga", 0.2733, 0.4862, 0.0087], ["Ga", 0.5395, 0.2141, 0.9875], ["Ga", 0.7519, 0.004, 0.0042], ["Ga", 0.4915, 0.8109, 0.9997], ["Ga", 0.7687, 0.4853, 0.9956], ["O", 0.9507, 0.5681, 0.5202], ["Y", 0.5959, 0.0539, 0.9012], ["Y", 0.9981, 0.7436, 0.4901], ["O", 0.1291, 0.7361, 0.7615], ["O", 0.337, 0.4845, 0.9588], ["O", 0.2554, 0.9665, 0.6968], ["O", 0.9416, 0.1707, 0.5513], ["Y", 0.4993, 0.5943, 0.9357], ["O", 0.1042, 0.6327, 0.4422], ["O", 0.124, 0.3391, 0.9179], ["O", 0.0359, 0.0851, 0.7399], ["O", 0.3452, 0.3696, 0.8737], ["O", 0.4732, 0.2321, 0.7586], ["O", 0.9612, 0.853, 0.6932], ["O", 0.2951, 0.0538, 0.7812], ["O", 0.5095, 0.3132, 0.5333], ["Y", 0.2262, 0.4984, 0.9007], ["Y", 0.0621, 0.0882, 0.8141], ["O", 0.5679, 0.9468, 0.84], ["Y", 0.3551, 0.3601, 0.6446], ["O", 0.1391, 0.0183, 0.6102], ["Y", 0.5499, 0.9755, 0.6715], ["Y", 0.284, 0.988, 0.4888], ["O", 0.2197, 0.1566, 0.852], ["O", 0.7512, 0.7842, 0.5957], ["O", 0.4789, 0.2434, 0.9361], ["O", 0.0345, 0.6688, 0.6075], ["Y", 0.258, 0.8533, 0.9246], ["O", 0.3479, 0.6762, 0.8992], ["Y", 0.5969, 0.7429, 0.7459], ["O", 0.1841, 0.3825, 0.7794], ["O", 0.7834, 0.8086, 0.7557], ["O", 0.1863, 0.459, 0.6281], ["O", 0.1538, 0.7014, 0.5318], ["Y", 0.2953, 0.8534, 0.7515], ["Y", 0.5618, 0.4117, 0.7569], ["O", 0.6409, 0.0852, 0.9721], ["O", 0.9558, 0.914, 0.8093], ["Y", 0.2898, 0.5127, 0.7401], ["O", 0.5459, 0.5256, 0.4742], ["O", 0.4826, 0.0276, 0.4642], ["O", 0.3279, 0.51, 0.5404], ["Y", 0.0971, 0.7666, 0.8282], ["O", 0.0629, 0.8034, 0.9459], ["O", 0.2765, 0.2455, 0.5933], ["O", 0.7703, 0.9414, 0.898], ["Y", 0.0069, 0.5107, 0.6496], ["O", 0.389, 0.0052, 0.9069], ["O", 0.8577, 0.8949, 0.9769], ["Y", 0.933, 0.3008, 0.9118], ["O", 0.9418, 0.8481, 0.5451], ["O", 0.7049, 0.2188, 0.8866], ["O", 0.498, 0.9407, 0.7384], ["O", 0.433, 0.1454, 0.66], ["Y", 0.5492, 0.3351, 0.8749], ["O", 0.8831, 0.4121, 0.8584], ["Y", 0.7459, 0.5592, 0.8385], ["O", 0.3134, 0.8034, 0.4614], ["O", 0.2487, 0.3074, 0.7045], ["Y", 0.5339, 0.4943, 0.5534], ["O", 0.3023, 0.8085, 0.8202], ["Y", 0.5784, 0.154, 0.5061], ["Y", 0.3411, 0.0547, 0.5938], ["Y", 0.9509, 0.6834, 0.7408], ["O", 0.803, 0.7126, 0.874], ["O", 0.812, 0.5981, 0.6496], ["O", 0.563, 0.536, 0.8772], ["Y", 0.6094, 0.5635, 0.6662], ["Y", 0.7389, 0.5417, 0.4777], ["O", 0.5224, 0.6971, 0.5445], ["Y", 0.8506, 0.6221, 0.577], ["O", 0.6958, 0.5722, 0.9553], ["O", 0.7832, 0.7247, 0.4752], ["O", 0.8905, 0.4159, 0.4504], ["O", 0.9145, 0.6098, 0.8], ["Y", 0.0263, 0.4555, 0.8135], ["O", 0.6642, 0.3753, 0.8143], ["Y", 0.0608, 0.2899, 0.7264], ["Y", 0.0799, 0.0121, 0.6763], ["Y", 0.7564, 0.7647, 0.9339], ["O", 0.4774, 0.1712, 0.8432], ["O", 0.6654, 0.5581, 0.7304], ["O", 0.3709, 0.1159, 0.5295], ["Y", 0.134, 0.5255, 0.5625], ["O", 0.8911, 0.9201, 0.449], ["O", 0.1411, 0.9215, 0.8723], ["Y", 0.7577, 0.8635, 0.8324], ["O", 0.961, 0.1527, 0.9559], ["Y", 0.34, 0.1403, 0.7176], ["O", 0.7571, 0.2319, 0.4817], ["O", 0.4116, 0.4715, 0.794], ["Y", 0.3454, 0.7044, 0.5183], ["O", 0.3994, 0.6857, 0.7539], ["O", 0.0315, 0.2122, 0.6638], ["O", 0.5042, 0.9496, 0.6084], ["Y", 0.8045, 0.2362, 0.8276], ["O", 0.1138, 0.3479, 0.5329], ["O", 0.9549, 0.4216, 0.5917], ["Y", 0.3408, 0.99, 0.8439], ["O", 0.604, 0.7616, 0.6765], ["O", 0.6898, 0.0109, 0.5303], ["O", 0.0263, 0.5012, 0.7175], ["Y", 0.9131, 0.3538, 0.5266], ["Y", 0.7936, 0.8053, 0.6584], ["O", 0.356, 0.3402, 0.4527], ["O", 0.4441, 0.4656, 0.7013], ["Y", 0.3123, 0.3084, 0.5253], ["Y", 0.0754, 0.2339, 0.5985], ["O", 0.9522, 0.1393, 0.8681], ["Y", 0.8567, 0.9837, 0.7411], ["O", 0.6152, 0.6979, 0.8123], ["O", 0.3437, 0.8677, 0.9859], ["O", 0.7337, 0.4909, 0.5408], ["Y", 0.3272, 0.2826, 0.8121], ["O", 0.1387, 0.5811, 0.8489], ["O", 0.8805, 0.3786, 0.9739], ["O", 0.0847, 0.9464, 0.4861], ["O", 0.9686, 0.2683, 0.7903], ["O", 0.2961, 0.8877, 0.5501], ["Y", 0.278, 0.196, 0.9145], ["Y", 0.8822, 0.0164, 0.5168], ["Y", 0.4301, 0.6496, 0.8295], ["Y", 0.1096, 0.839, 0.5771], ["O", 0.7482, 0.0773, 0.789], ["O", 0.513, 0.4656, 0.6188], ["O", 0.1758, 0.1264, 0.4474], ["O", 0.1859, 0.0423, 0.953], ["Y", 0.6072, 0.8605, 0.563], ["Y", 0.5548, 0.0714, 0.7875], ["O", 0.7398, 0.9873, 0.6843], ["Y", 0.9794, 0.9957, 0.9176], ["O", 0.562, 0.7806, 0.9496]]}, "structure_after_r2scan": {"lattice_angstrom": [[11.115, 0.0, 0.0], [0.0, 11.115, 0.0], [0.0, 0.0, 32.834]], "sites_fractional": [["Ga", 0.0376, 0.997, 0.4333], ["Ga", 0.2458, 0.2433, 0.4203], ["Ga", 0.0007, 0.5042, 0.4196], ["Ga", 0.2253, 0.7223, 0.4205], ["Ga", 0.4947, 0.996, 0.4118], ["Ga", 0.7876, 0.2755, 0.4293], ["Ga", 0.462, 0.4464, 0.4333], ["Ga", 0.7785, 0.8011, 0.4268], ["P", 0.1232, 0.3741, 0.3806], ["As", 0.3725, 0.1289, 0.3741], ["P", 0.1269, 0.8721, 0.3809], ["As", 0.376, 0.605, 0.3852], ["P", 0.6257, 0.3689, 0.3872], ["As", 0.8929, 0.126, 0.3876], ["P", 0.6306, 0.873, 0.3808], ["As", 0.8671, 0.6363, 0.3811], ["Ga", 0.0027, 0.2482, 0.3393], ["Ga", 0.2412, 0.9954, 0.3372], ["Ga", 0.0041, 0.7505, 0.3386], ["Ga", 0.2451, 0.4991, 0.3388], ["Ga", 0.5134, 0.2545, 0.3382], ["Ga", 0.7544, 0.0095, 0.3409], ["Ga", 0.5003, 0.7402, 0.3407], ["Ga", 0.7399, 0.5003, 0.3411], ["P", 0.125, 0.125, 0.2962], ["As", 0.375, 0.375, 0.2962], ["P", 0.125, 0.625, 0.2962], ["As", 0.375, 0.875, 0.2962], ["P", 0.625, 0.125, 0.2962], ["As", 0.875, 0.375, 0.2962], ["P", 0.625, 0.625, 0.2962], ["As", 0.875, 0.875, 0.2962], ["Ga", 0.0044, 0.0, 0.2539], ["Ga", 0.2456, 0.25, 0.2539], ["Ga", 0.0044, 0.5, 0.2539], ["Ga", 0.2456, 0.75, 0.2539], ["Ga", 0.5044, 0.0, 0.2539], ["Ga", 0.7456, 0.25, 0.2539], ["Ga", 0.5044, 0.5, 0.2539], ["Ga", 0.7456, 0.75, 0.2539], ["P", 0.125, 0.375, 0.2116], ["As", 0.375, 0.125, 0.2116], ["P", 0.125, 0.875, 0.2116], ["As", 0.375, 0.625, 0.2116], ["P", 0.625, 0.375, 0.2116], ["As", 0.875, 0.125, 0.2116], ["P", 0.625, 0.875, 0.2116], ["As", 0.875, 0.625, 0.2116], ["Ga", 0.0044, 0.25, 0.1693], ["Ga", 0.2456, 0.0, 0.1693], ["Ga", 0.0044, 0.75, 0.1693], ["Ga", 0.2456, 0.5, 0.1693], ["Ga", 0.5044, 0.25, 0.1693], ["Ga", 0.7456, 0.0, 0.1693], ["Ga", 0.5044, 0.75, 0.1693], ["Ga", 0.7456, 0.5, 0.1693], ["P", 0.125, 0.125, 0.1269], ["As", 0.375, 0.375, 0.1269], ["P", 0.125, 0.625, 0.1269], ["As", 0.375, 0.875, 0.1269], ["P", 0.625, 0.125, 0.1269], ["As", 0.875, 0.375, 0.1269], ["P", 0.625, 0.625, 0.1269], ["As", 0.875, 0.875, 0.1269], ["Ga", 0.0022, 0.0035, 0.0873], ["Ga", 0.247, 0.2487, 0.0832], ["Ga", 0.0043, 0.5034, 0.0824], ["Ga", 0.2443, 0.7503, 0.0847], ["Ga", 0.4998, 0.0066, 0.0847], ["Ga", 0.7373, 0.2549, 0.0849], ["Ga", 0.5087, 0.4957, 0.0825], ["Ga", 0.7485, 0.7441, 0.0835], ["P", 0.1198, 0.3666, 0.0387], ["As", 0.379, 0.1311, 0.0371], ["P", 0.1191, 0.8825, 0.0455], ["As", 0.3867, 0.6354, 0.0416], ["P", 0.6236, 0.3652, 0.0354], ["As", 0.8685, 0.1257, 0.0474], ["P", 0.6251, 0.8797, 0.0457], ["As", 0.8805, 0.6296, 0.0363], ["Ga", 0.9645, 0.2536, 0.9995], ["Ga", 0.2446, 0.9938, 0.0021], ["Ga", 0.9893, 0.7955, 0.9976], ["Ga", 0.2712, 0.4825, 0.0088], ["Ga", 0.5336, 0.2075, 0.987], ["Ga", 0.7496, 0.0001, 0.0036], ["Ga", 0.4869, 0.8045, 0.9994], ["Ga", 0.7645, 0.4802, 0.9957], ["O", 0.9366, 0.56, 0.52], ["Y", 0.5818, 0.0451, 0.9023], ["Y", 0.9883, 0.7355, 0.4907], ["O", 0.1353, 0.7006, 0.7611], ["O", 0.3341, 0.4753, 0.959], ["O", 0.2442, 0.9476, 0.697], ["O", 0.931, 0.1611, 0.5506], ["Y", 0.4947, 0.5868, 0.9356], ["O", 0.0971, 0.6279, 0.4423], ["O", 0.1159, 0.3306, 0.918], ["O", 0.0207, 0.0731, 0.7391], ["O", 0.3348, 0.3575, 0.8741], ["O", 0.4573, 0.22, 0.7599], ["O", 0.9606, 0.8457, 0.691], ["O", 0.2689, 0.0382, 0.7817], ["O", 0.4989, 0.3052, 0.5331], ["Y", 0.2198, 0.4891, 0.9012], ["Y", 0.0521, 0.0733, 0.8133], ["O", 0.5531, 0.9363, 0.8404], ["Y", 0.3346, 0.3472, 0.6463], ["O", 0.1275, 0.0106, 0.6102], ["Y", 0.5391, 0.9601, 0.6709], ["Y", 0.2738, 0.98, 0.4894], ["O", 0.2065, 0.1478, 0.8522], ["O", 0.7422, 0.7757, 0.5985], ["O", 0.4721, 0.2322, 0.9354], ["O", 0.0207, 0.6535, 0.6077], ["Y", 0.2503, 0.8413, 0.9244], ["O", 0.341, 0.6668, 0.8996], ["Y", 0.5902, 0.7306, 0.7452], ["O", 0.1736, 0.375, 0.7778], ["O", 0.7818, 0.7798, 0.7425], ["O", 0.1668, 0.4405, 0.6269], ["O", 0.1411, 0.6928, 0.533], ["Y", 0.2869, 0.8429, 0.7524], ["Y", 0.5398, 0.4021, 0.7571], ["O", 0.6361, 0.0799, 0.9722], ["O", 0.9467, 0.8918, 0.8056], ["Y", 0.2705, 0.5225, 0.7446], ["O", 0.5367, 0.5195, 0.4753], ["O", 0.4728, 0.0206, 0.464], ["O", 0.3151, 0.5012, 0.5411], ["Y", 0.0882, 0.7516, 0.8285], ["O", 0.0594, 0.7921, 0.9472], ["O", 0.2657, 0.2337, 0.5931], ["O", 0.7533, 0.9295, 0.899], ["Y", 0.9882, 0.4911, 0.6489], ["O", 0.3765, 0.9966, 0.9069], ["O", 0.8558, 0.8905, 0.9766], ["Y", 0.9258, 0.2908, 0.9114], ["O", 0.9315, 0.8401, 0.5454], ["O", 0.6911, 0.2062, 0.8849], ["O", 0.4844, 0.9343, 0.7396], ["O", 0.4222, 0.1266, 0.6601], ["Y", 0.5385, 0.3259, 0.8731], ["O", 0.8718, 0.3991, 0.8578], ["Y", 0.7391, 0.5495, 0.8383], ["O", 0.3044, 0.7951, 0.463], ["O", 0.2294, 0.27, 0.7015], ["Y", 0.5208, 0.4847, 0.5546], ["O", 0.2905, 0.7982, 0.8215], ["Y", 0.5674, 0.1448, 0.5067], ["Y", 0.3314, 0.0439, 0.5942], ["Y", 0.9501, 0.6668, 0.7394], ["O", 0.7985, 0.7017, 0.8748], ["O", 0.7964, 0.5826, 0.6501], ["O", 0.5563, 0.5283, 0.8765], ["Y", 0.5916, 0.5529, 0.6656], ["Y", 0.7299, 0.5342, 0.4792], ["O", 0.5104, 0.688, 0.5469], ["Y", 0.8372, 0.6128, 0.5781], ["O", 0.6902, 0.5655, 0.9555], ["O", 0.7738, 0.7173, 0.4749], ["O", 0.8823, 0.4109, 0.45], ["O", 0.9072, 0.596, 0.7988], ["Y", 0.017, 0.4421, 0.8137], ["O", 0.6525, 0.3635, 0.8132], ["Y", 0.0488, 0.2766, 0.7254], ["Y", 0.071, 0.0056, 0.676], ["Y", 0.7529, 0.7558, 0.9349], ["O", 0.4625, 0.1602, 0.8428], ["O", 0.6433, 0.5431, 0.7294], ["O", 0.3633, 0.1062, 0.5299], ["Y", 0.1194, 0.5153, 0.5624], ["O", 0.8834, 0.912, 0.4486], ["O", 0.1281, 0.9085, 0.8725], ["Y", 0.746, 0.8578, 0.8361], ["O", 0.9529, 0.1469, 0.9564], ["Y", 0.3321, 0.119, 0.7182], ["O", 0.7461, 0.227, 0.4811], ["O", 0.3982, 0.4659, 0.7969], ["Y", 0.3338, 0.6972, 0.5202], ["O", 0.3974, 0.6793, 0.7578], ["O", 0.0094, 0.208, 0.6626], ["O", 0.4965, 0.9396, 0.6075], ["Y", 0.7948, 0.2242, 0.8274], ["O", 0.1022, 0.3379, 0.5326], ["O", 0.9376, 0.4104, 0.5902], ["Y", 0.329, 0.9816, 0.844], ["O", 0.586, 0.7498, 0.6765], ["O", 0.681, 0.0015, 0.53], ["O", 0.0146, 0.4861, 0.7163], ["Y", 0.901, 0.3435, 0.5265], ["Y", 0.7842, 0.7905, 0.6622], ["O", 0.3489, 0.3339, 0.4533], ["O", 0.4134, 0.4591, 0.7034], ["Y", 0.3013, 0.2988, 0.5263], ["Y", 0.0635, 0.2232, 0.5981], ["O", 0.9413, 0.1248, 0.8686], ["Y", 0.8495, 0.9649, 0.7407], ["O", 0.6162, 0.695, 0.8123], ["O", 0.3396, 0.8629, 0.985], ["O", 0.7197, 0.4842, 0.542], ["Y", 0.3129, 0.2732, 0.8119], ["O", 0.1248, 0.5682, 0.8505], ["O", 0.8758, 0.3742, 0.9733], ["O", 0.0749, 0.9403, 0.4863], ["O", 0.9617, 0.2532, 0.7915], ["O", 0.282, 0.879, 0.5511], ["Y", 0.27, 0.1879, 0.9141], ["Y", 0.8724, 0.0074, 0.5164], ["Y", 0.4278, 0.6467, 0.8301], ["Y", 0.0963, 0.8281, 0.5789], ["O", 0.7413, 0.0556, 0.7909], ["O", 0.494, 0.4526, 0.62], ["O", 0.1703, 0.1183, 0.4467], ["O", 0.1751, 0.0331, 0.9525], ["Y", 0.6019, 0.85, 0.5636], ["Y", 0.5477, 0.0619, 0.7884], ["O", 0.7271, 0.9732, 0.6859], ["Y", 0.9799, 0.9884, 0.9195], ["O", 0.5571, 0.7729, 0.9495]]}, "definitions": "The barrier for holes is the channel's valence edge less the insulator's, and that for electrons is the insulator's conduction edge less the channel's. By our own rule, the glass's valence edge passes over one filled level for every 20 anions, which in oxides usually puts it 0.2 to 0.7 eV under the highest, and with nitrogen can put it further. Its conduction edge passes over up to as many empty levels that are spread over fewer than ten atoms.", "run_times": ["r²SCAN and HSE06 on the channel's crystal in our DFT code (8 atoms): 49 s on 16 vCPUs (AMD EPYC).", "melt, quench and vibrations of the glass with PET-MAD, 6 runs (100 atoms): 794 to 1,457 s each on 4 vCPUs (AMD EPYC, Intel Xeon).", "r²SCAN relaxation of the glass in our DFT code, 6 runs (100 atoms): 71 to 793 s each on 16 vCPUs (AMD EPYC, Intel Xeon).", "levels of the glass in our DFT code, once with HSE06 and twice with dielectric-dependent PBE0, 6 runs (100 atoms): 268 to 374 s each on 16 vCPUs (AMD EPYC, Intel Xeon).", "melt and quench of the insulator on the channel with PET-MAD, 10 runs (220 atoms): 635 to 1,402 s each on 16 vCPUs (AMD EPYC, Intel Xeon).", "r²SCAN relaxation of the stack in our DFT code, 10 runs (220 atoms): 168 to 568 s each on 16 vCPUs (AMD EPYC, Intel Xeon)."]}